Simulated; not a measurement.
{"formula": "Mg2Ag2Au3", "space_group": "C2/m", "property": "plasma frequency and Fermi velocity", "method": {"name": "r²SCAN", "program": "The DFT code and BoltzTraP2 26.3.1", "known_error": "In our tests on 28 metals, its plasma frequencies missed the measured ones by 13% in the median and were mostly too high, most of all in the magnets Fe and FeSn, at 1.7 and 2.6 times the measured."}, "notes": ["BoltzTraP2 interpolated the bands from 1242 irreducible k-points. The sums over the Fermi surface are at 300 K, without spin–orbit coupling. The plasma frequency is Drude's, unscreened. All electrons are taken to have one mean free path λ, which isn't calculated. Correlations that make electrons heavier are left out."], "structure": {"cell": {"a": 9.14, "b": 4.121, "c": 6.576, "beta": 99.09}, "sites": [["Mg", "4i", 0.2928, 0, 0.8368], ["Ag", "4i", 0.4222, 0, 0.279], ["Au", "2a", 0, 0, 0], ["Au", "4i", 0.1413, 0, 0.4268]], "relaxed_in": "r²SCAN", "starting_structure": "a calculated one from the Alexandria database"}, "values": {"plasma_frequency_eV": 7.0, "rms_fermi_velocity_1e5_m_per_s": 11.5, "resistivity_times_mean_free_path_1e-16_ohm_m2": 11.9, "lowest_plasma_frequency_eV": 6.63, "highest_plasma_frequency_eV": 7.52, "resistivity_times_mean_free_path_along_best_axis_1e-16_ohm_m2": 10.5, "resistivity_times_mean_free_path_along_worst_axis_1e-16_ohm_m2": 13.1}, "ground_state": {"method": "r²SCAN", "program": "dft", "energy_above_hull_meV_per_atom": 53, "magnetic_order": "none"}, "notes_on_the_results": {"notes": ["The plasma frequency is 7.52 eV at 2° from the normal to the bc plane, 6.82 along b and 6.63 at 2° from c, with a root mean square of 7.00. On their own k-mesh, these sums have 0.25 states per eV and atom at the Fermi level.", "The resistivity times λ is 10.5 × 10⁻¹⁶ Ω m² at 2° from the normal to the bc plane, 12.5 along b and 13.1 at 2° from c, with a harmonic mean of 11.9."]}, "run_times": {"this_property": ["r²SCAN single point with band energies, 5 runs (7 atoms, 400 k-points): from 9 s (bands at 162 k-points) to 33 s (bands at 1,242 k-points) on 16 vCPUs, summing to 94 s.", "BoltzTraP2, band interpolation and Boltzmann transport, 3 runs (7 atoms, 5 bands): from 12 s (162 irreducible k-points) to 15 s (1,242 irreducible k-points) on 4 vCPUs (Intel Xeon), summing to 39 s.", "Together these used 28 vCPU-minutes."]}}